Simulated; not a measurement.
{"formula": "MgS", "space_group": "Fm-3m", "property": "the optical frequencies, with the atoms that move in each", "method": {"name": "lattice dynamics at Γ, starting from the crystal as relaxed in HSE06", "program": "our DFT code", "run_in": "HSE06", "as_run": ["Our DFT code calculated the vibrations at Γ by perturbation theory in HSE06, for the relaxed crystal."], "in_general": "The harmonic frequencies at the zone centre of the primitive cell are calculated in the ground state's own method and magnetic order, for a metal or an insulator. They leave out the longitudinal shift, anharmonicity and the rest of the zone, so they can't show that a crystal is stable. Against 15 or more crystals' measurements, r²SCAN's and HSE06's highest frequency was typically 2 or 3% off, more if soft. Our DFT code gives the force constants, or VASP the forces on displaced atoms, from which our own scripts take them. The scripts impose the crystal's symmetry and the acoustic sum rule, and find the modes."}, "notes": ["Our DFT code calculated the vibrations at Γ by perturbation theory in HSE06, for the relaxed crystal."], "structure": {"cell": {"a": 5.197}, "sites": [["Mg", "4a", 0, 0, 0], ["S", "4b", 0.5, 0.5, 0.5]], "relaxed_in": "HSE06", "starting_structure": "a measured one from the Crystallography Open Database"}, "values": {"lowest_optical_vibration_at_Γ_in_cm⁻¹": 233, "highest_vibration_at_Γ_without_the_longitudinal_shift_in_cm⁻¹": 233}, "notes_on_the_results": {"notes": ["Optical vibrations at Γ in cm⁻¹: 233 (×3). Its kinetic energy is 57% Mg and 43% S. In a polar crystal these are the transverse frequencies.", "Each element's frequency in cm⁻¹, if one of its atoms moved in every primitive cell, all in step, with the other atoms held, as a root mean square over sites and directions: Mg 176 and S 153. That leaves out the forces between an atom and its own copies, the nearest 3.7 Å away, so an atom that moved alone could be far faster. The root mean square of all the frequencies at Γ, with the three acoustic ones as zero, is 165 cm⁻¹."]}, "run_times": {"this_calculation": ["Our DFT code, HSE06 DFPT Γ-point phonons with their ground state (2 atoms, 6×6×6 k-mesh): 10 s on 16 vCPUs (AMD EPYC)."]}}